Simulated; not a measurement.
{"formula": "Ta8W2Ru", "space_group": "C2/m", "property": "electric field gradients and quadrupole couplings", "method": {"name": "r²SCAN", "program": "dft", "known_error": "In our tests on 74 crystals, 83 quadrupole couplings of various elements lay typically 10% from the measured ones, and within 25% four times in five, though small ones can be far off."}, "notes": ["The gradients are for atoms at rest. Vzz is the tensor's principal value of largest size. A coupling is the size of eQVzz/h, for the isotope's tabulated quadrupole moment Q (Stone, IAEA, INDC(NDS)-0833, 2021). A site's number counts its element's sites in the structure's order.", "Spin–orbit coupling is left out, which can move the gradients at and beside Ta and W. In our tests it moved some heavy elements' by next to nothing, and Bi's in Bi₂Se₃ by over half.", "We haven't compared a gradient at W with measurement, so the known error doesn't cover it."], "caution": "Some of these results are doubtful; see the notes after them.", "structure": {"cell": {"a": 13.386, "b": 4.599, "c": 7.082, "beta": 120.36}, "sites": [["Ta", "4i", 0.0942, 0, 0.4512], ["Ta", "4i", 0.1804, 0, 0.9172], ["Ta", "4i", 0.3641, 0, 0.8147], ["Ta", "4i", 0.4503, 0, 0.2747], ["W", "4i", 0.2747, 0, 0.3649], ["Ru", "2a", 0, 0, 0]], "relaxed_in": "r²SCAN", "starting_structure": "a guess, made by putting other elements into another crystal's structure, and relaxing or resizing it with learned potentials"}, "values": {"sites": {"Ta1": {"Vzz_1e21_V_per_m2": 2.45, "asymmetry": 0.93, "isotope": "181Ta", "quadrupole_coupling_size_MHz": 188, "highest_NQR_line_MHz": 36.4}, "Ta2": {"Vzz_1e21_V_per_m2": 3.66, "asymmetry": 0.43, "isotope": "181Ta", "quadrupole_coupling_size_MHz": 280, "highest_NQR_line_MHz": 58.9}, "Ta3": {"Vzz_1e21_V_per_m2": 5.62, "asymmetry": 0.14, "isotope": "181Ta", "quadrupole_coupling_size_MHz": 431, "highest_NQR_line_MHz": 92.1}, "Ta4": {"Vzz_1e21_V_per_m2": -11.3, "asymmetry": 0.32, "isotope": "181Ta", "quadrupole_coupling_size_MHz": 866, "highest_NQR_line_MHz": 184}, "W": {"Vzz_1e21_V_per_m2": 5.39, "asymmetry": 0.07}, "Ru": {"Vzz_1e21_V_per_m2": 2.24, "asymmetry": 0.3, "Vzz_axis": "at 51° to its shortest bond (to Ta)", "isotope": "101Ru", "quadrupole_coupling_size_MHz": 24.9, "highest_NQR_line_MHz": 7.34}}}, "ground_state": {"method": "r²SCAN", "program": "dft", "energy_above_hull_meV_per_atom": 2, "magnetic_order": "none"}, "notes_on_the_results": {"notes": ["By Löwdin's projections, Ru's d orbitals hold 7.26 electrons, and dxy + dx²−y² − (dxz + dyz)/2 − dz² is +0.03, with z along the axis of Vzz. These counts move charge from anions to cations, so they compare only between sites with like neighbours, and to about 0.03 electron. A positive imbalance makes Vzz more positive, but uneven p orbitals, which aren't counted, often outweigh it.", "At Ta1, Ta2, Ta3, Ta4 and W, a coarser mesh of k-points may change the gradient by up to a quarter, or by 0.04 × 10²¹ V/m² where it is small.", "Where the asymmetry is near 1, Vzz's sign and axis say little."]}, "run_times": {"this_property": ["r²SCAN single point with electric field gradients, 2 runs (11 atoms): 12 s (525 k-points) and 21 s (1,080 k-points) on 16 vCPUs (AMD EPYC).", "r²SCAN single point (11 atoms, 525 k-points): 21 s on 16 vCPUs (AMD EPYC).", "Together these used 14 vCPU-minutes."]}}